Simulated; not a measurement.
{"formula": "Pt4Au5", "space_group": "I4/mmm", "property": "optical response and colour of a metal", "method": {"name": "r²SCAN", "program": "dft", "known_error": "In our tests on 21 metals, its reflectance near 633 nm missed the measured one by 4 percentage points in the median, but by 19 to 28 in copper, TiN and AuAl₂, and in an earlier test by 38 in VN."}, "notes": ["The spectrum is that of independent particles, without local fields or spin–orbit coupling. The free electrons' damping isn't calculated, but taken as 0.1 eV. The transitions between bands are smeared by 0.1 eV, and their lifetimes, which would smooth peaks and dips, are left out.", "A reflectance is a flat surface's at normal incidence, and the colour is that of its mirror reflection in daylight. They and ε are means over polarisations. The film is free-standing and has that mean ε, and the sunlight is AM1.5G. The sphere is far smaller than the wavelength, and a value for a range is a mean over photon energy.", "r²SCAN puts the filled d bands of Au too high, so any transitions from them begin too low, in a true metal by some tenths of an eV.", "The lowest plasmon is taken as the first energy at which ε₁ rises through zero with an ε₂ under 2, or under 5 if that zero is sharp."], "values": {"unscreened_plasma_energy_of_free_electrons_eV": 6.15, "least_unscreened_plasma_energy_over_polarisations_eV": 5.87, "polarisation_of_plasmon_and_onset": "along c", "lowest_plasmon_eV": null, "interband_onset_eV": null, "reflectance_percent": {"450 nm": 58, "550 nm": 63, "633 nm": 66, "650 nm": 66}, "permittivity_at_633_nm": {"ε1": -11, "ε2": 19}, "interband_ε2": {"0.5 eV": 60, "0.75 eV": 40, "1 eV": 38, "1.25 eV": 32, "1.5 eV": 26, "2 eV": 19, "3 eV": 10, "5 eV": 5.4}, "plasmonic_quality_−ε1/ε2_at_633_nm": 0.55, "colour_CIELAB": {"L*": 84, "a*": 0, "b*": 4, "C*": 4}, "sunlight_absorbed_by_an_opaque_piece_percent": 31, "daylight_through_a_10_nm_film_percent": 24, "width_of_hyperbolic_range_eV": 0.0, "absorption_of_a_small_sphere_in_water_um2_per_um3": {"400 to 700 nm": 18, "700 to 1350 nm": 3.9}, "mean_interband_ε2_from_800_to_2500_nm": 37}, "structure": {"cell": {"a": 8.605, "c": 4.002}, "sites": [["Pt", "8i", 0.3394, 0, 0], ["Au", "2a", 0, 0, 0], ["Au", "8h", 0.3323, 0.3323, 0]], "relaxed_in": "r²SCAN", "starting_structure": "a calculated one from the Alexandria database"}, "ground_state": {"method": "r²SCAN", "program": "dft", "energy_above_hull_meV_per_atom": 41, "magnetic_order": "none"}, "notes_on_the_results": {"notes": ["The free electrons' plasma energy is 6.15 eV (5.9 across c and 6.7 along c). The plasmon is given for light polarised along c, where the crystal conducts best. That polarisation's ε₁ first rises through zero at 5.38 eV, but with an ε₂ of 4.9 that is too damped to count as a plasmon. With such a loss a zero counts only if its width is under a fifth of its energy, and this one's width is more than that energy. That polarisation has no plasmon up to 24 eV.", "For light polarised along c, the ε₂ of the transitions between bands is already over 1 at 0.3 eV, the lowest energy that is looked at, so no onset is given.", "At 633 nm, depending on the polarisation, it reflects 65% across c and 68% along c, a contrast of 3 points.", "The absorption of a small sphere of it in water has no strong, clear peak between 0.5 and 5 eV, but rises to 76 μm² per μm³ by 5 eV. The sphere's plasmon needs ε₁ near −3.5 and a small ε₂.", "From 5.39 eV to 5.47 eV, ε₁ is negative for one polarisation and positive for another. But to count as hyperbolic it has to be larger in size than ε₂ in both, and no such range is 0.05 eV wide. Within that stretch it comes nearest at 5.45 eV, where ε is −0.06 + 4.7i across c and 0.06 + 4.8i along c."]}, "run_times": {"this_property": ["r²SCAN single point with independent-particle optics (9 atoms, 375 k-points, 151 bands, k·p interpolation between the k-points): 1.9 min on 4 vCPUs (Intel Xeon)."]}}